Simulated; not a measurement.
{"formula": "K2Si2O5", "space_group": "Cc", "property": "point defect", "of": {"defect": "F on O's site", "site": ["O", "4a", 0.4004, 0.0818, 0.2235]}, "method": {"name": "r²SCAN supercell at one k-point, searched from several starting structures in PBEsol, corrected for its size, and set against HSE06's band edges", "program": "VASP 6.6.1, with our DFT code for the band edges and the permittivity, and pydefect 0.10.1 for the correction"}, "notes": ["Charges from +1 to −1 were calculated, in a supercell of 54 atoms whose images lie 10.0 Å apart. There, at one mean-value k-point, away from Γ, VASP relaxed 13 defect structures with PBEsol, and then, with r²SCAN, the best at each charge that the defect held. A relaxation stops, often at its first step in the second functional, once it is predicted to gain under 4 meV more in the first or 8 meV in the second, and that gain is counted. One that runs out of steps may have up to 50 meV left. The size correction (after Kumagai and Oba) uses a static permittivity of 5.5 to 7.3 by axis. Of three sites it is on the one that is lowest at a charge of +1, by 1.76 and 1.81 eV in PBEsol. Its other charges were started only there, and on another site its levels may differ. Of the 15 sites that O has, only three were calculated.", "The remaining notes are on the crystal's structure and ground state.", "The gap in r²SCAN is typically 20 to 30% too narrow, by our tests."], "caution": "Some of these results are doubtful; see the notes after them.", "values": {"host_band_gap_eV": 6.17, "stable_charges": null, "transition_levels": [{"charges": "+1/0", "above_valence_band_eV": null, "below_conduction_band_eV": null}, {"charges": "0/-1", "above_valence_band_eV": null, "below_conduction_band_eV": null}], "formation_energy_with_fermi_level_at_valence_band_top_eV": {"+1": -3.17, "0": null, "-1": 6.52}, "formation_energy_with_fermi_level_in_mid_gap_eV": -0.09, "growth_for_these_energies": {"favours_the_defect": "most", "chemical_potentials_from_elements_at_0_K_eV": {"F": -5.0, "O": -4.58}, "in_equilibrium_with": ["elemental Si", "solid K₂Si₄O₉ from the Materials Project", "solid KF from the Materials Project"]}, "unpaired_electrons": {"+1": 0, "0": 1, "-1": 0}}, "structure": {"cell": {"a": 16.445, "b": 11.258, "c": 9.958, "beta": 116.19}, "sites": [["K", "4a", 0, 0.015, 0], ["K", "4a", 0.0221, 0.2366, 0.7626], ["K", "4a", 0.0611, 0.4768, 0.9441], ["K", "4a", 0.1587, 0.2236, 0.6012], ["K", "4a", 0.3106, 0.2318, -0.0035], ["K", "4a", 0.363, 0.2413, 0.4082], ["Si", "4a", 0.1046, 0.2713, 0.2158], ["Si", "4a", 0.2007, 0.0269, 0.3541], ["Si", "4a", 0.2205, 0.4839, 0.8026], ["Si", "4a", 0.3284, 0.0175, 0.7001], ["Si", "4a", 0.3416, 0.4823, 0.6433], ["Si", "4a", 0.446, 0.2525, 0.8028], ["O", "4a", 0.0404, 0.298, 0.3023], ["O", "4a", 0.047, 0.2432, 0.0455], ["O", "4a", 0.1199, 0.058, 0.7625], ["O", "4a", 0.1614, 0.3804, 0.8191], ["O", "4a", 0.1658, 0.3915, 0.2402], ["O", "4a", 0.1791, 0.1705, 0.3202], ["O", "4a", 0.2374, 0.015, 0.5372], ["O", "4a", 0.2557, 0.4411, 0.677], ["O", "4a", 0.2907, 0.0039, 0.828], ["O", "4a", 0.3086, 0.4815, 0.4605], ["O", "4a", 0.3647, 0.1558, 0.7126], ["O", "4a", 0.3818, 0.3959, 0.22], ["O", "4a", 0.4004, 0.0818, 0.2235], ["O", "4a", 0.4155, 0.3716, 0.6954], ["O", "4a", 0.4641, 0.2762, 0.9689]], "relaxed_in": "r²SCAN", "starting_structure": "a measured one from the Crystallography Open Database"}, "ground_state": {"method": "r²SCAN", "program": "our DFT code", "energy_above_hull_meV_per_atom": 0, "magnetic_order": "none"}, "notes_on_the_results": {"notes": ["Aligned by the mean electrostatic potential, HSE06's valence-band top lies 0.81 eV below r²SCAN's, and its conduction-band bottom 0.27 eV above r²SCAN's, whose gap is 5.09 eV with the supercell's settings. Unless it is said below, a deep level stays put while those edges move, so its depth changes by that edge's shift.", "The charges' crossing (+1/−1) lies 4.85 eV above the valence-band top.", "At a charge of +1, it has 1 Si at 1.63 Å, where O had 1 Si at 1.57 Å, and lies 0.3 Å off the site. At a charge of −1, it has 4 K at 2.58 to 2.85 Å and 1 O at 3.14 Å, where O had 1 Si at 1.57 Å and 3 K at 2.67 to 2.76 Å (of which 1 Si is now 3.16 Å away), and lies 2.0 Å off the site, and 2 O atoms have moved 0.7 Å off their sites. At a charge of 0 the defect has the localised electron. 36% of its orbital is on one Si, with 21% on one O, 17% on one F and 7% on one K nearby. The Si's 3 bonds to O, of 1.60 Å, lengthen by between 0.06 and 0.13 Å, and its bond to F, of 1.63 Å, lengthens by 0.15 Å. The Si moves 0.35 Å relative to those neighbours.", "The following capture's numbers are only for information, and aren't settled, since the energy of one of its two charges isn't. At a charge of 0 the defect can capture a hole from the valence-band top, which frees 4.27 eV. The atoms then move, by 4.7 amu^½ Å in mass-weighted distance, and give 3.19 eV to phonons, so the emission peaks at 1.08 eV. Of that relaxation, 0.51 eV is the correction for the cell's size, mostly for the ions' polarisation beyond it. The motion and its forces are only those within the cell. By the forces that set off that motion, the phonons' mean energy is 58 meV, and so the Huang–Rhys factor is 55. That makes the band 1.01 eV wide at half its height in the cold, and 1.13 eV at 300 K. The two states' parabolas cross 0.09 eV up, which is the classical barrier to capture without light. Any error in HSE06's gap passes into these energies.", "At a charge of 0 the electron is loosely trapped. In our tests such ones came out up to 1.1 eV deeper than in HSE06, so that charge's energy and levels aren't settled.", "These numbers aren't settled, and are only for information. The charges that came out stable are +1, 0 and −1. With the Fermi level at the valence-band top, the formation energy came out at 1.10 eV at a charge of 0. A localised carrier's energy is from an orbital of the distorted cell without it, and moves with its band edge from r²SCAN to HSE06. Counted from the valence-band top, the runs put the level (+1/0) at 4.27 eV and the level (0/−1) at 5.42 eV.", "F₂ and O₂ are taken as no richer than at 1000 K and 1 bar, and all else is at 0 K. With the Fermi level less than 3.17 eV above the valence-band top its energy is below zero, so it would form until it had pushed the Fermi level back.", "At a charge of −1 it has moved so far that it is really an interstitial beside a vacancy. Only the nearest neighbours are listed, so longer bonds may be left out. HSE06 often makes so wide a gap too narrow, by a few tenths of an eV or, in the widest, by over 2 eV, so levels may lie further from one edge or both than is given, and one just inside the true gap may be missed. The edges' error also passes into the formation energies of charged states, and of those with a shallow or localised carrier.", "Another form of this crystal is 4 meV per atom lower, so this one may be unstable to a distortion that this supercell can't hold."], "on_the_method": {"known_error": "Twenty donors' levels were 0.15 eV from measured ones on average, but the seven deeper than 0.1 eV were 0.4 off and the worst 1.4; formation energies were 0.5 eV off for Schottky and Frenkel pairs, nearly all in halides, and a like calculation of neutral oxygen vacancies was 0.8 eV off."}}, "run_times": {"this_property": ["Our DFT code, r²SCAN single point (54 atoms, 12 k-points): 25 s on 16 vCPUs (Intel Xeon).", "Our DFT code, HSE06 single point (54 atoms, 9 k-points): 2.9 min on 32 vCPUs (Intel Xeon).", "Our DFT code, r²SCAN single point with band energies (54 atoms, 3×3×3 k-mesh, bands at 4 k-points): 20 s on 16 vCPUs (Intel Xeon).", "Our DFT code, r²SCAN DFPT Γ-point phonons, permittivity and Born charges with their ground state (54 atoms, 12 k-points, further k-points of its own for the field's response): 6.5 min on 16 vCPUs (Intel Xeon).", "pydefect, finite-size charge corrections, 15 runs: 2 to 3 s each on 4 vCPUs, summing to 33 s.", "Its runs, timed or not, include those on the perfect crystal, and any on an element, but not those behind its hull of competing phases."]}}